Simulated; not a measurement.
{"material": "R-3m Bi₄Se₃(0001) on Fm-3m VH₂(111)", "family": "joints between two conductors", "design": {"substrate": "VH2", "film": "Bi4Se3", "fit": 1}, "method": "One abrupt interface between two stoichiometric slabs in vacuum, at 0 K, with the film strained to the substrate. Indices are on the axes of each space group's standard setting. Each crystal was relaxed beforehand in r²SCAN+rVV10 in VASP. The learned potential PET-MAD ranked its faces and endings, and with D3 chose the arrangement, and but for magnetic metals and some other magnets set the film's thinning and inner displacements and each slab's far face, which DFT holds as they are. r²SCAN+rVV10 in our DFT code (PAW, 480 eV, dipole correction) relaxed up to 6 Å on each side of the interface, and the same atoms of each slab alone, for up to three pairs of endings. The values are those of the pair with the highest work of separation less the cost of its two cuts, which is the potential's less what the bare slabs gain in DFT.", "check_against_measurements": {"summary": "The works were compared with published values for 30 pairs. The 6 pairs of solid elements, whose values rest on estimated surface energies, were 0.27 J/m² off (root mean square), but the 24 of a metal on a carbide, nitride or boride, mostly measured as liquid drops and then raised by 28% (the median by which the solid metals' calculated surface energies exceed their liquids' measured surface tensions), were 1.3 J/m² too high on average, and their differences hardly beat predicting none (1.15 against 1.26 J/m²). The work functions of 41 faces, nearly all of elements, were 0.31 eV off, and 0.11 eV too low on average. Works between other compounds, and the distance, are unchecked. About a fifth of the library was added after this comparison: most of its magnets, ordered alloys and semimetals, every crystal of over 24 atoms, and those with Pr, Nd or a noble gas.", "properties": {"work of separation": {"bar": "missed, with an error in a change of 1.18 J/m², against a bar of 0.45 and 1.44 for predicting no change", "least_change_taken_as_resolved": "1.45 J/m²"}, "contact potential": {"bar": "missed, with an error in a change of 0.41 eV, against a bar of 0.30 and 0.82 for predicting no change", "least_change_taken_as_resolved": "0.45 eV"}}}, "warnings": ["VH₂ is taken to have no magnetic order, and so has no spin here, whether or not r²SCAN would give it a moment.", "Nothing tests how far the two crystals would react in time, or whether this interface could be grown. Other faces, endings or oxygen contents can give very different values."], "caution": "Some of these results are doubtful; see the notes after them.", "substrate": {"formula": "VH2", "space_group": "Fm-3m", "lattice_lengths_A": [4.182, 4.182, 4.182], "face": "(111)", "cells_in_the_ending": 1, "outer_planes_before_relaxing": "H, V at 0.6 Å, H at 1.2 Å, H at 2.4 Å", "on_the_relaxed_bare_face": "each element's outermost atom lies at a depth of 0.0 Å for H and 0.8 Å for V", "bare_work_function_eV": 4.54}, "film": {"formula": "Bi4Se3", "space_group": "R-3m", "lattice_lengths_A": [4.275, 4.275, 40.73], "face": "(0001)", "cells_in_the_ending": 1, "outer_planes_before_relaxing": "Bi, Bi at 1.7 Å", "on_the_relaxed_bare_face": "each element's outermost atom lies at a depth of 0.0 Å for Bi and 4.1 Å for Se", "note": "The lattice lengths are the unstrained crystal's, and the bare levels the strained film's.", "bare_work_function_eV": 4.61}, "fit": "4 cells of Bi₄Se₃(0001) on 9 of VH₂(111), with [11-20] along [10-1], in 68.1 Å² and 136 atoms; the film is strained by +3.8% and +3.8% in the plane and −6.0% along its normal", "values": {"work_of_separation_J_per_m2": 0.6, "shortest_distance_across_A": 2.59, "contact_potential_eV": 0.08}, "standard_errors": {"contact_potential_eV": 0.41, "shortest_distance_across_A": 0.04}, "definitions": {"work_of_separation_J_per_m2": "The energy to part the interface into two relaxed slabs, with the film still strained.", "shortest_distance_across_A": "The shortest distance between an atom of the substrate and one of the film.", "contact_potential_eV": "The film's work function less the substrate's, on the bare faces that join.", "standard_errors": "Rough allowances for tied endings, a field in a slab, charge in r²SCAN's bands or a semimetal's gap on the k-mesh. They aren't statistical, and leave out the method's own error."}, "search": ["the learned potential PET-MAD, with D3's dispersion, relaxed 32 placings of 2 pairs of endings, and has a work of separation of 0.68 J/m² for this one", "VH₂ ends, before relaxing and in one cell of its face, in H, V at 0.6 Å, H at 1.2 Å, H at 2.4 Å", "Bi₄Se₃ ends, before relaxing and in one cell of its face, in Bi, Bi at 1.7 Å"], "other_endings": ["in the same DFT with Bi₄Se₃ ending in Se, Bi at 1.5 Å, which ranks 0.01 J/m² behind: contact potential +0.86 eV and work of separation 0.59 J/m², with a bare work function of 5.39 eV for Bi₄Se₃ and Se–H nearest across (its joined cell's furthest atom, of H, moved 1.50 Å; less sure, for a rearranged joined cell and a slab that may have changed form)", "another pair of endings ties with the first, in this ranking or in the potential's alone, so its values could have come first"], "bonding": "shortest distance across 2.59 Å (Bi–H, the film's atom first); contacts within 1.17 times their covalent radii and 0.7 Å of both atoms' shortest: Bi–V 8.8 per nm² at 2.96–3.40 Å", "structure": {"cell_A": [[8.871, 0.0, 0.0], [-4.435, 7.682, 0.0], [0.0, 0.0, 34.56]], "symbols": "H V H H V H H V H H V H H V H H V H H V H H V H H V H H V H H V H H V H H V H H V H H V H H V H H V H H V H H V H H V H H V H H V H H V H H V H H V H H V H H V H H V H H V H H V H H V H H V H H V H H V H H V H H V H Se Bi Se Bi Se Bi Bi Se Bi Se Bi Se Bi Bi Se Bi Se Bi Se Bi Bi Se Bi Se Bi Se Bi Bi", "substrate_atoms": 108, "positions_from_the_learned_potential_A": [[0.0, 1.7, 6.74], [4.44, 7.67, 7.51], [1.48, 0.84, 8.04], [4.43, 7.68, 9.25], [1.48, 0.85, 9.86], [-0.0, 1.7, 10.45], [1.48, 0.85, 11.67], [-0.01, 1.72, 12.27], [0.0, 0.0, 12.82], [0.01, 1.71, 14.08], [4.43, 7.67, 14.58], [1.45, 0.83, 15.28], [-1.48, 4.26, 6.74], [7.39, 2.55, 7.51], [-0.0, 3.41, 8.04], [7.39, 2.56, 9.25], [-0.0, 3.41, 9.86], [-1.48, 4.27, 10.45], [-0.01, 3.42, 11.67], [-1.48, 4.27, 12.3], [-1.48, 2.57, 12.87], [-1.48, 4.27, 14.11], [7.39, 2.54, 14.66], [0.02, 3.4, 15.32], [-2.96, 6.82, 6.74], [5.91, 5.11, 7.51], [-1.48, 5.97, 8.04], [5.91, 5.12, 9.25], [-1.48, 5.97, 9.86], [-2.96, 6.83, 10.45], [-1.48, 5.96, 11.67], [-2.95, 6.82, 12.27], [-2.95, 5.12, 12.87], [-2.95, 6.83, 14.08], [5.9, 5.13, 14.66], [-1.48, 6.0, 15.32], [2.96, 1.7, 6.74], [-1.48, 7.67, 7.51], [4.43, 0.84, 8.04], [-1.48, 7.68, 9.25], [4.43, 0.85, 9.86], [2.95, 1.7, 10.45], [4.44, 0.85, 11.67], [2.96, 1.71, 12.26], [-1.48, 7.68, 12.86], [2.96, 1.7, 14.07], [2.96, 0.01, 14.62], [4.46, 0.84, 15.28], [1.48, 4.26, 6.74], [1.48, 2.55, 7.51], [2.96, 3.41, 8.04], [1.48, 2.56, 9.25], [2.95, 3.41, 9.86], [1.48, 4.27, 10.45], [2.96, 3.42, 11.67], [1.47, 4.27, 12.27], [1.48, 2.56, 12.86], [1.48, 4.26, 14.08], [1.49, 2.55, 14.62], [2.96, 3.44, 15.28], [0.0, 6.82, 6.74], [0.0, 5.11, 7.51], [1.48, 5.97, 8.04], [-0.0, 5.12, 9.25], [1.48, 5.97, 9.86], [-0.0, 6.83, 10.45], [1.47, 5.97, 11.66], [-0.01, 6.82, 12.27], [-0.0, 5.12, 12.87], [-0.0, 6.83, 14.08], [0.02, 5.13, 14.66], [1.52, 6.0, 15.23], [5.91, 1.7, 6.74], [1.48, 7.67, 7.51], [7.39, 0.84, 8.04], [1.48, 7.68, 9.25], [7.39, 0.85, 9.86], [5.91, 1.7, 10.45], [7.39, 0.86, 11.66], [5.92, 1.72, 12.27], [5.91, 0.0, 12.82], [5.91, 1.71, 14.08], [1.49, 7.67, 14.58], [7.39, 0.8, 15.23], [4.44, 4.26, 6.74], [4.44, 2.55, 7.51], [5.91, 3.41, 8.04], [4.43, 2.56, 9.25], [5.91, 3.41, 9.86], [4.43, 4.27, 10.45], [5.92, 3.42, 11.67], [4.45, 4.27, 12.27], [4.44, 2.56, 12.86], [4.44, 4.26, 14.08], [4.42, 2.55, 14.62], [5.89, 3.4, 15.32], [2.96, 6.82, 6.74], [2.96, 5.11, 7.51], [4.43, 5.97, 8.04], [2.96, 5.12, 9.25], [4.43, 5.97, 9.86], [2.95, 6.83, 10.45], [4.44, 5.97, 11.66], [2.96, 6.83, 12.23], [2.96, 5.12, 12.82], [2.96, 6.83, 14.01], [2.96, 5.13, 14.58], [4.39, 6.0, 15.23], [7.39, 1.7, 27.82], [5.17, 0.42, 26.45], [-1.48, 6.82, 24.63], [0.73, 5.54, 22.9], [5.2, 0.4, 21.45], [-1.48, 6.82, 19.26], [7.4, 1.83, 17.57], [2.95, 1.7, 27.82], [0.74, 0.42, 26.45], [2.95, 6.82, 24.63], [5.17, 5.54, 22.9], [0.71, 0.4, 21.45], [2.96, 6.82, 18.97], [2.96, 1.7, 17.56], [5.17, 5.54, 27.82], [2.95, 4.26, 26.45], [0.73, 2.98, 24.63], [2.95, 1.7, 22.9], [2.95, 4.29, 21.45], [0.75, 2.98, 19.26], [5.29, 5.48, 17.57], [0.74, 5.54, 27.82], [-1.48, 4.26, 26.45], [5.17, 2.98, 24.63], [7.39, 1.7, 22.9], [-1.48, 4.26, 21.43], [5.18, 2.98, 19.26], [0.63, 5.48, 17.57]], "relaxed_positions_A": [[0.0, 1.7, 6.74], [4.44, 7.67, 7.51], [1.48, 0.84, 8.04], [4.43, 7.68, 9.25], [1.48, 0.85, 9.86], [-0.0, 1.7, 10.45], [1.48, 0.85, 11.66], [0.01, 1.71, 12.27], [0.01, -0.0, 12.8], [0.01, 1.71, 14.07], [4.45, 7.67, 14.53], [1.45, 0.82, 15.31], [-1.48, 4.26, 6.74], [7.39, 2.55, 7.51], [-0.0, 3.41, 8.04], [7.39, 2.56, 9.25], [-0.0, 3.41, 9.86], [-1.48, 4.27, 10.45], [-0.01, 3.41, 11.67], [-1.47, 4.26, 12.31], [-1.47, 2.56, 12.89], [-1.47, 4.26, 14.13], [7.4, 2.52, 14.68], [0.03, 3.39, 15.39], [-2.96, 6.82, 6.74], [5.91, 5.11, 7.51], [-1.48, 5.97, 8.04], [5.91, 5.12, 9.25], [-1.48, 5.97, 9.86], [-2.96, 6.83, 10.45], [-1.47, 5.96, 11.68], [-2.94, 6.82, 12.28], [-2.95, 5.11, 12.89], [-2.92, 6.81, 14.08], [5.9, 5.13, 14.69], [-1.47, 5.99, 15.39], [2.96, 1.7, 6.74], [-1.48, 7.67, 7.51], [4.43, 0.84, 8.04], [-1.48, 7.68, 9.25], [4.43, 0.85, 9.86], [2.95, 1.7, 10.45], [4.44, 0.85, 11.67], [2.96, 1.7, 12.27], [-1.47, 7.68, 12.86], [2.97, 1.7, 14.07], [2.97, 0.01, 14.61], [4.49, 0.82, 15.31], [1.48, 4.26, 6.74], [1.48, 2.55, 7.51], [2.96, 3.41, 8.04], [1.48, 2.56, 9.25], [2.95, 3.41, 9.86], [1.48, 4.27, 10.45], [2.96, 3.41, 11.66], [1.47, 4.26, 12.27], [1.49, 2.55, 12.86], [1.48, 4.25, 14.07], [1.51, 2.54, 14.62], [2.97, 3.45, 15.31], [0.0, 6.82, 6.74], [0.0, 5.11, 7.51], [1.48, 5.97, 8.04], [-0.0, 5.12, 9.25], [1.48, 5.97, 9.86], [-0.0, 6.83, 10.45], [1.47, 5.96, 11.66], [-0.0, 6.81, 12.28], [0.0, 5.11, 12.89], [-0.0, 6.81, 14.07], [0.04, 5.13, 14.68], [1.55, 6.0, 15.23], [5.91, 1.7, 6.74], [1.48, 7.67, 7.51], [7.39, 0.84, 8.04], [1.48, 7.68, 9.25], [7.39, 0.85, 9.86], [5.91, 1.7, 10.45], [7.4, 0.86, 11.66], [5.92, 1.71, 12.28], [5.92, -0.01, 12.79], [5.93, 1.72, 14.07], [1.49, 7.67, 14.52], [7.4, 0.78, 15.23], [4.44, 4.26, 6.74], [4.44, 2.55, 7.51], [5.91, 3.41, 8.04], [4.43, 2.56, 9.25], [5.91, 3.41, 9.86], [4.43, 4.27, 10.45], [5.93, 3.41, 11.68], [4.45, 4.26, 12.28], [4.44, 2.55, 12.86], [4.47, 4.25, 14.08], [4.43, 2.54, 14.61], [5.9, 3.39, 15.39], [2.96, 6.82, 6.74], [2.96, 5.11, 7.51], [4.43, 5.97, 8.04], [2.96, 5.12, 9.25], [4.43, 5.97, 9.86], [2.95, 6.83, 10.45], [4.45, 5.96, 11.66], [2.96, 6.82, 12.24], [2.96, 5.11, 12.8], [2.97, 6.82, 14.01], [2.98, 5.11, 14.53], [4.39, 6.0, 15.25], [7.36, 1.73, 27.93], [5.14, 0.44, 26.57], [-1.51, 6.85, 24.74], [0.7, 5.56, 23.01], [5.17, 0.43, 21.56], [-1.46, 6.85, 19.31], [7.42, 1.86, 17.58], [2.92, 1.73, 27.93], [0.71, 0.44, 26.57], [2.92, 6.85, 24.74], [5.14, 5.56, 23.01], [0.69, 0.42, 21.56], [2.98, 6.81, 18.94], [2.97, 1.7, 17.57], [5.14, 5.57, 27.93], [2.92, 4.29, 26.57], [0.7, 3.0, 24.74], [2.92, 1.72, 23.01], [2.93, 4.31, 21.56], [0.78, 2.96, 19.32], [5.36, 5.44, 17.58], [0.71, 5.57, 27.93], [-1.51, 4.29, 26.57], [5.14, 3.0, 24.74], [7.36, 1.72, 23.01], [-1.51, 4.28, 21.54], [5.16, 2.96, 19.31], [0.62, 5.45, 17.58]], "largest_force_eV_per_A": 0.034}, "notes_on_the_results": {"warnings": ["Bi₄Se₃ has few states at its Fermi level, which its faces, strain or doping can therefore move, and it's calculated without spin–orbit coupling. On this k-mesh its slab shows a gap of 0.23 eV, within which that level is unsure, and the standard errors allow half of it."]}, "run_times": ["structure search with the learned potential PET-MAD and D3 (136 atoms): 212 s on 16 vCPUs (Intel Xeon).", "r²SCAN+rVV10 relaxation of a slab in our DFT code, 5 runs (28 to 136 atoms): 15 to 191 s each on 16 vCPUs (AMD EPYC, Intel Xeon).", "r²SCAN+rVV10 single point of a slab in our DFT code, 2 runs (136 atoms): 176 to 283 s each on 60 vCPUs (AMD EPYC, Intel Xeon).", "r²SCAN+rVV10 single point of a slab in our DFT code, 3 runs (28 to 108 atoms): 61 to 151 s each on 16 vCPUs (AMD EPYC, Intel Xeon)."]}